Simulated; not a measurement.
{"what": "the Si 2p and N 1s XPS lines at a defect", "defect": "a vacancy of O", "place": "3.9 Å into the amorphous SiO₂ from interface 1, the Si face, (0001), of 4H-SiC under nitrided SiO₂", "stack": "nitrided SiO₂ on the polar faces of 4H-SiC", "series": ["XPS lines: the O vacancy in a stack of nitrided SiO₂ on the polar faces of 4H-SiC, by its depth at interface 1, the Si face, (0001), of 4H-SiC under nitrided SiO₂"], "model": "The clean cell has 283 atoms and is 11.1 × 11.1 Å in the plane. It repeats 15 Å of 4H-SiC and 12 Å of amorphous SiO₂, with no vacuum. In the plane the 4H-SiC has r²SCAN's lattice constant (a = 3.078 Å). The film is one small, fully bonded network of about 2.3 g/cm³, which stands in for the glass. It has five N atoms near interface 1, but its band edges and permittivity are taken as the pure oxide's. Interface 1 has six Si–O and five Si–N bonds to the film, with one C adatom on three Si. Interface 2 has three C–Si and three C–O bonds to the film, with eight threefold N atoms in place of C. The cell is one of 48 networks that were annealed by switching bonds under a model of springs, with three H atoms on chosen sorts of site. The learned potential PET-MAD relaxed the lowest, and r²SCAN chose among eight for a low energy, a clean gap, a small field in the channel and a usual density. The cell was aged until 47 anneals and pushes with PET-MAD proposed nothing that r²SCAN put 0.01 eV lower. r²SCAN then relaxed its atoms and its period. A real interface has many local structures, and this is only one.", "method": "XPS binding energies by ΔSCF in VASP 6.6.1, with plane waves to 420 eV and PAW potentials, in the screened hybrid HSE06, the meta-GGA r²SCAN and the GGA PBEsol, each self-consistent. A binding energy is the total energy with one core electron taken from one atom, less the ground state's, with the atoms held. The valence electrons relax about the hole. The hole is spherical and has no spin, and the other core electrons are frozen, so there are no multiplets, spin–orbit splittings, satellites or widths. The structures were relaxed beforehand in our DFT code's HSE06. The runs have the one k-point (¼, ¼, ¼). The electron leaves the cell, and the hole's periodic images are removed by this study's own solution of Komsa and Pasquarello's model, with the layers' calculated optical permittivities. That leaves a lone hole at its nearest interface, with the thick layer on each side going on for ever, and with any layer of under 8.5 Å between them as it is. No layer has free carriers. The defect has the lowest form that a search found near its site, from starts that were built by rule or proposed by learned potentials. It's named as it was built, and its bonds show what it became. Only a few of the added and near atoms have a hole. Most near ones were picked for a bond to an added atom or for the largest change of their potential in our DFT code, so they aren't typical. Each charge has the spin that a search for lower electronic states found in our DFT code, and keeps it with the hole. Of the charges that stayed at the defect, those given are up to three that HSE06 has lowest as the Fermi level crosses the gap of 4H-SiC, with the one at its top, and the neutral one of a bare O vacancy. None under −4 was tried, and those over +4 only for some impurities and added protons. The defect's own images are removed by that model too, with static permittivities, and its cell is lined up with the clean stack at the far atoms. The PAW files are C, H, N, O and Si_GW. VASP's warning from BRMIX comes once, as a charged cell's run starts from neutral atoms' densities, and is harmless there. Where mixing didn't settle, a run went on by direct minimisation, and any error from FEXCP is that first try's.", "known_errors": "Against measurements, this study's HSE06 values (r²SCAN's at metals) were off on average by 0.32 eV (28.4%) in 55 shifts of atoms at interfaces or defects (with the right sign in 50 of the 51 of 0.3 eV or more), 0.33 eV (12.1%) in 16 shifts between layers (with the right sign in 16 of the 16 of 0.3 eV or more) and 0.42 eV (42% of a typical shift of 1 eV) in 38 lines counted from another element's or from a metal's Fermi level. Our marks are 25% with nine right signs in ten for each of the first two groups, and 0.5 eV for the third. By those, the first misses. Without GeO₂'s values, whose miss led us to change Ge's PAW file, the first group was 0.29 eV (26.6%) off, and the first misses. 49 more measured values have no calculated one. A measured peak's assignment to a bonding is itself often inferred, and some were measured on another shell, as Ga's and Ge's 3d. Of the shifts in the first two groups, Si's 36 were 0.20 eV (10.8%) off. As a test of the frozen core, HSE06's shifts between gas molecules were set against all-electron ΔSCF in PySCF: Si 2p was, on average over 5 shifts, 0.26 eV (12%) too large; N 1s was, on average over 5 shifts, 0.07 eV (2%) off. In r²SCAN, a cell of twice the area moved six shifts in three clean stacks by up to 0.04 eV (4% of a shift of 1 eV), and a 4 × 4 mesh of k-points by up to 0.01. A shift between two layers includes this model's interface dipole. Its error can only be judged from the band offsets, which have the functional's own error too. Over this study's defects the size checks average 0.02, 0.03 and 0.07 eV at charges 0, ±1 and ±2 (about 9, 3 and 6% of the initial-state changes), though far-reaching forms have none. At ±3 and ±4, where few have one, the correction for the defect's images averages 0.4 eV (25%). No higher charge has one, so those are the least sure. ", "notes": ["No value is given where a run didn't converge or gave no result. That is so in HSE06 for Si218 in charge +2.", "No value is given where the hole pulls an empty level under the filled ones, and draws electrons into it, which sudden photoemission need not do. That is so in r²SCAN and PBEsol for Si218 in charge +2."], "conventions": "A shift is positive where the binding energy is higher, and counts from a layer's mean line in the clean stack: Si 2p from that of the 4H-SiC. A mean line is that of the layer's regular inner atoms, with their mean initial state and the mean screening of up to three of them. A shift's initial-state part is that of the core's Kohn–Sham level in the ground state, and its final-state part is the rest, which comes from how the hole is screened. Each binding energy is calculated as a difference from the same line in a gas, and put on an absolute scale by the measured Si 2p at 107.3 eV in SiH₄ (as given in Ozaki, arXiv:1607.05544, 2016) and N 1s at 405.56 eV in NH₃ (as given in Huang, J. Chem. Theory Comput., 20, 7990, 2024). A shift uses no measured value. The valence edge of 4H-SiC is its bulk's, at the layer's middle in the clean stack, in each functional's own bands, and a crystal's includes spin–orbit coupling. Its distance from this cell's last filled level is our DFT code's, with r²SCAN's for PBEsol. A measurement from the Fermi level is higher by that level's height over the edge. An IAO charge is an atom's charge in our DFT code's intrinsic atomic orbitals, in HSE06, without the hole. Atoms keep their numbers in the clean stack. A depth counts from the plane that divides two layers, which an interface's own atoms can lie on either side of. Interface 1 is the Si face, (0001), of 4H-SiC under nitrided SiO₂. Interface 2 is the C face, (000-1), of 4H-SiC under nitrided SiO₂. Added atoms follow the last. A change is an atom's binding energy with the defect, less its own in the clean stack. Places in Å count from the defect's centre, with z across the layers. In the model of the images the defect is three Gaussian charges of either sign, at that centre and 4 Å above and below it, which add up to its own and are fitted to the far atoms' levels. A size check is what a cell of twice the area, relaxed again, would add to a line's initial-state part, going by the potential at that atom in our DFT code's HSE06. The values don't include it.", "mean_lines_of_the_clean_stack": [{"line": "Si 2p", "layer": "4H-SiC", "inner_atoms": 60, "of_which_a_hole_counts_in_the_mean": 1, "shift_eV": "the zero", "Si 2p binding energy from the valence edge of 4H-SiC, eV": {"HSE06": 99.23, "r²SCAN": 99.57, "PBEsol": 99.78}, "standard_deviation_of_their_initial_state_shifts_in_PBEsol_eV": 0.13, "slope_of_the_layer's_initial_state_shifts_along_z_in_PBEsol_eV_per_nm": -0.12, "part of the line that is screening by the other layers, in the continuum model, eV": 0.04}, {"line": "Si 2p", "layer": "amorphous SiO₂", "inner_atoms": 17, "of_which_a_hole_counts_in_the_mean": 3, "shift_eV": {"HSE06": 2.66, "r²SCAN": 2.72, "PBEsol": 2.51}, "Si 2p binding energy from the valence edge of 4H-SiC, eV": {"HSE06": 101.89, "r²SCAN": 102.29, "PBEsol": 102.29}, "standard_deviation_of_their_initial_state_shifts_in_PBEsol_eV": 0.18, "slope_of_the_layer's_initial_state_shifts_along_z_in_PBEsol_eV_per_nm": -0.11, "part of the line that is screening by the other layers, in the continuum model, eV": -0.16}], "the_same_atoms_in_the_clean_stack": [{"atom": "Si218", "place": "5.3 Å into the amorphous SiO₂ from interface 1", "bonds_angstrom": {"O235": 1.625, "O231": 1.641, "O246": 1.647, "O234": 1.658}, "iao_charge": 1.84, "Si 2p shift, eV": {"HSE06": 3.03, "r²SCAN": 3.08, "PBEsol": 2.85}, "parts_of_PBEsol's_shift_eV": {"initial_state": 1.4, "final_state": 1.45}}, {"atom": "Si211", "place": "2.5 Å into the amorphous SiO₂ from interface 1", "bonds_angstrom": {"O278": 1.632, "O234": 1.643, "O282": 1.644, "N189": 1.749}, "iao_charge": 1.72, "Si 2p shift, eV": {"HSE06": 2.21, "r²SCAN": 2.25, "PBEsol": 2.05}, "parts_of_PBEsol's_shift_eV": {"initial_state": 1.02, "final_state": 1.03}}, {"atom": "N186", "place": "1.0 Å into the amorphous SiO₂ from interface 1", "bonds_angstrom": {"Si210": 1.721, "Si205": 1.731, "Si179": 1.732}, "bond_angles_degrees": [112, 113, 127], "iao_charge": -1.13, "N 1s binding energy from the valence edge of 4H-SiC, eV": {"HSE06": 396.03, "r²SCAN": 396.41, "PBEsol": 396.75}}], "with_the_defect": [{"charge": "+2", "net_spin_moment_mu_B": 0, "Fermi levels at which our DFT code's HSE06 has it lowest of the charges that stayed at the defect, in eV over the valence edge of 4H-SiC where that layer comes nearest, in a gap of 3.13 eV": [0.0, 0.46], "place": "3.9 Å into the amorphous SiO₂ from interface 1", "new_bonds_angstrom": {"N186–Si211": 1.92}, "atoms_with_a_hole": [{"atom": "Si218", "which": "2.3 Å from the defect's centre", "place": "5.8 Å into the amorphous SiO₂ from interface 1", "bonds_angstrom": {"O235": 1.557, "O231": 1.559, "O246": 1.577}, "bond_angles_degrees": [112, 112, 136], "iao_charge": 1.92, "size_check_eV": 0.09}, {"atom": "Si211", "which": "2.5 Å from the defect's centre", "place": "1.7 Å into the amorphous SiO₂ from interface 1", "bonds_angstrom": {"O282": 1.624, "O278": 1.63, "N189": 1.669, "N186": 1.92}, "iao_charge": 1.64, "Si 2p shift, eV": {"HSE06": 3.61, "r²SCAN": 3.58, "PBEsol": 3.28}, "parts_of_PBEsol's_shift_eV": {"initial_state": 2.58, "final_state": 0.7}, "change_eV": {"HSE06": 1.4, "r²SCAN": 1.33, "PBEsol": 1.24}, "parts_of_PBEsol's_change_eV": {"initial_state": 1.57, "final_state": -0.33}, "size_check_eV": 0.07}, {"atom": "N186", "which": "4.2 Å from the defect's centre", "place": "1.0 Å into the amorphous SiO₂ from interface 1", "bonds_angstrom": {"Si210": 1.797, "Si205": 1.826, "Si179": 1.829, "Si211": 1.92}, "iao_charge": -1.06, "N 1s binding energy from the valence edge of 4H-SiC, eV": {"HSE06": 398.49, "r²SCAN": 398.83, "PBEsol": 399.04}, "change_eV": {"HSE06": 2.46, "r²SCAN": 2.42, "PBEsol": 2.29}, "parts_of_PBEsol's_change_eV": {"initial_state": 2.48, "final_state": -0.19}, "size_check_eV": 0.09}], "near_atoms_angstrom": {"O278": [-1.01, 1.84, -0.92], "Si218": [-0.78, 1.14, 1.9], "Si211": [-1.0, 0.81, -2.19], "O231": [0.23, 2.22, 1.4], "O246": [-2.25, 0.7, 1.52], "O282": [-2.04, -0.39, -1.89], "O235": [-0.15, 0.21, 2.98], "O238": [1.47, 2.64, -0.83], "N189": [0.47, 1.11, -2.93], "O254": [2.72, -1.74, -0.79], "H182": [-0.41, -2.37, -2.36], "Si190": [1.32, 3.23, 0.64], "Si195": [1.01, 2.71, -2.36], "O264": [1.31, -3.69, 0.3], "Si205": [-1.68, 3.1, -1.82], "Si210": [-3.43, 0.52, -2.16], "Si207": [2.8, -3.09, 0.12], "N186": [-2.46, 1.84, -2.89]}, "PBEsol's initial-state changes of the near atoms' lines, with no hole, eV": {"O278 1s": 1.72, "Si218 2p": 2.6, "Si211 2p": 1.57, "O231 1s": 2.59, "O246 1s": 2.6, "O282 1s": 1.76, "O235 1s": 2.23, "O238 1s": 1.32, "N189 1s": 1.27, "O254 1s": 0.85, "Si190 2p": 1.53, "Si195 2p": 1.22, "O264 1s": 0.95, "Si205 2p": 1.82, "Si210 2p": 1.65, "Si207 2p": 0.8}}, {"charge": "0", "net_spin_moment_mu_B": 0, "Fermi levels at which our DFT code's HSE06 has it lowest of the charges that stayed at the defect, in eV over the valence edge of 4H-SiC where that layer comes nearest, in a gap of 3.13 eV": [0.47, 3.13], "place": "3.9 Å into the amorphous SiO₂ from interface 1", "atoms_with_a_hole": [{"atom": "Si218", "which": "1.6 Å from the defect's centre", "place": "5.2 Å into the amorphous SiO₂ from interface 1", "bonds_angstrom": {"O235": 1.649, "O231": 1.653, "O246": 1.659, "Si211": 2.58}, "iao_charge": 1.44, "Si 2p shift, eV": {"HSE06": 2.16, "r²SCAN": 2.14, "PBEsol": 1.99}, "parts_of_PBEsol's_shift_eV": {"initial_state": 1.39, "final_state": 0.6}, "change_eV": {"HSE06": -0.87, "r²SCAN": -0.94, "PBEsol": -0.87}, "parts_of_PBEsol's_change_eV": {"initial_state": -0.01, "final_state": -0.86}, "size_check_eV": 0.0}, {"atom": "Si211", "which": "1.5 Å from the defect's centre", "place": "2.6 Å into the amorphous SiO₂ from interface 1", "bonds_angstrom": {"O278": 1.643, "O282": 1.659, "N189": 1.801, "Si218": 2.58}, "iao_charge": 1.23, "Si 2p shift, eV": {"HSE06": 1.52, "r²SCAN": 1.5, "PBEsol": 1.4}, "parts_of_PBEsol's_shift_eV": {"initial_state": 0.94, "final_state": 0.46}, "change_eV": {"HSE06": -0.69, "r²SCAN": -0.75, "PBEsol": -0.65}, "parts_of_PBEsol's_change_eV": {"initial_state": -0.08, "final_state": -0.57}, "size_check_eV": 0.0}, {"atom": "N186", "which": "4.5 Å from the defect's centre", "place": "1.0 Å into the amorphous SiO₂ from interface 1", "bonds_angstrom": {"Si210": 1.721, "Si205": 1.73, "Si179": 1.731}, "bond_angles_degrees": [112, 114, 127], "iao_charge": -1.13, "N 1s binding energy from the valence edge of 4H-SiC, eV": {"HSE06": 396.0, "r²SCAN": 396.38, "PBEsol": 396.72}, "change_eV": {"HSE06": -0.03, "r²SCAN": -0.03, "PBEsol": -0.03}, "parts_of_PBEsol's_change_eV": {"initial_state": -0.02, "final_state": -0.01}, "size_check_eV": 0.0}], "near_atoms_angstrom": {"Si211": [-0.52, 0.63, -1.27], "Si218": [-0.49, 0.74, 1.31], "O278": [-1.11, 2.1, -0.84], "O282": [-1.87, -0.19, -1.76], "O246": [-2.13, 0.53, 1.46], "O231": [0.3, 2.19, 1.46], "O235": [0.01, 0.03, 2.71], "N189": [0.46, 1.15, -2.69], "O238": [1.46, 2.79, -0.79], "O254": [2.77, -1.72, -0.76], "H182": [-0.45, -2.39, -2.33], "Si190": [1.32, 3.23, 0.74], "Si195": [0.98, 2.79, -2.31], "O264": [1.35, -3.65, 0.36], "Si210": [-3.23, 0.67, -2.14], "Si215": [-3.45, -0.16, 2.12], "Si205": [-1.76, 3.14, -1.91], "N186": [-2.71, 2.11, -2.92]}, "PBEsol's initial-state changes of the near atoms' lines, with no hole, eV": {"Si211 2p": -0.08, "Si218 2p": -0.01, "O278 1s": 0.04, "O282 1s": -0.06, "O246 1s": 0.05, "O231 1s": 0.04, "O235 1s": -0.01, "N189 1s": -0.01, "O238 1s": 0.01, "O254 1s": 0.08, "Si190 2p": -0.01, "Si195 2p": -0.05, "O264 1s": 0.05, "Si210 2p": -0.02, "Si215 2p": 0.01, "Si205 2p": -0.01}}], "agreement_of_the_functionals_on_the_changes": {"margin": 0.1, "all methods": {"on_each_atom's_sign": {"agree": 4, "disagree": 0, "too_close_to_tell": 1}, "on_each_pair's_order": {"agree": 10, "disagree": 0}}, "r²SCAN against HSE06": {"on_each_atom's_sign": {"agree": 4, "disagree": 0, "too_close_to_tell": 1}, "on_each_pair's_order": {"agree": 10, "disagree": 0}, "mean_difference": -0.048, "mean_absolute_difference_as_percent_of_the_mean_size": 4.4, "mean_absolute_difference_in_changes_between_atoms_as_percent_of_their_mean_size": 1.9}, "PBEsol against HSE06": {"on_each_atom's_sign": {"agree": 4, "disagree": 0, "too_close_to_tell": 1}, "on_each_pair's_order": {"agree": 10, "disagree": 0}, "mean_difference": -0.058, "mean_absolute_difference_as_percent_of_the_mean_size": 6.8, "mean_absolute_difference_in_changes_between_atoms_as_percent_of_their_mean_size": 6.6}}, "median minutes for one hole on 32 CPUs, with each functional starting from the last one's orbitals": {"PBEsol": 3.0, "r²SCAN": 3.8, "HSE06": 18.2}, "run_times": ["single points of the ground state in VASP, in PBEsol, then r²SCAN, then HSE06, 3 runs (282 to 283 atoms): 2,041 to 2,586 s each on 32 vCPUs (AMD EPYC).", "single points with a core hole in VASP, in PBEsol, then r²SCAN, then HSE06, 13 runs (282 to 283 atoms): 1,174 to 6,844 s each on 32 vCPUs (AMD EPYC, Intel Xeon).", "single points with a core hole in VASP, in PBEsol, then r²SCAN (282 atoms): 1,255 s on 32 vCPUs (AMD EPYC)."]}